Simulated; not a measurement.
{"film": "amorphous Ga–Zn oxide (Ga:Zn = 1:5)", "defect": "one added H", "method": "Plane-wave PAW DFT in VASP 6.6.1, with the potentials In_d, Ga_d_GW, Zn, O and H, at 450 eV, in a periodic amorphous cell of about 72 metal atoms, made self-consistent at the one k-point (¼, ¼, ¼). Each run begins with a rough one in PBEsol, which in a charged cell gives a BRMIX warning, as it starts from neutral atoms. Every run is a single point at a structure that r²SCAN relaxed in our DFT code, in a cell that a learned potential had quenched. A defect's structure is a minimum from a search about one site. It needn't be the lowest there, nor its charge the stable one. The cell has one defect for about 100 O, and a uniform background cancels any charge. Its O are matched to the perfect film's by the least movement, which also names any vacant site, and a distance from the defect is from the nearest of that site and its H. r²SCAN and LAK are meta-GGAs, and HSE06 is a screened hybrid. A shift is a core electron's binding energy, as XPS sees it, less its element's mean in the perfect cell. An initial-state shift has no hole, and is that of the depth of r²SCAN's 1s level, for the metals too. A shift with the hole comes from the cost in total energy of taking an electron from one atom's O 1s, In 3d, Ga 2p or Zn 2p shell and out of the cell, while the valence electrons relax, without spin, and the atoms and the other core electrons are held. That cost less the 1s level's depth is set against its mean over eight O, or two atoms of that metal, drawn at random from the perfect cell, and the difference is added to the initial-state shift. A defect's cell is aligned with the perfect one on the levels of the half of the atoms that lie furthest from the defect. The atoms described are any hydroxyl's O, the nearest metal to any H on metal and, where electrons are trapped, the nearby metal or pair of metals whose spheres gain most s electrons in r²SCAN. Beside an H, those must also match the metals that hold the electrons in our DFT code. If that leaves no O or no metal, the most changed one is added, which is that within 4 Å whose 1s level the defect moves most, up or down. In, Ga and Zn count as bonded to O within 2.65, 2.35 and 2.5 Å, and to H within 2.45, 2.2 and 2.25, and H to O within 1.3.", "film's_making": "The film is modelled by 7 cubic, periodic and stoichiometric cells of 150 atoms, with no surface and no hydrogen of their own. A learned potential cooled each from a melt, at 30 K/ps from 1,900 to 700 K, at no pressure. Most compositions were cooled more slowly, but those like this one then tend to crystallise. 1 more of this film's cells was dropped for beginning to crystallise. r²SCAN relaxed the cells to zero pressure, though a cube keeps a shear stress of about 1 GPa, and aged them: it put a vacancy (neutral, and +2) or a proton at each O, or a hydride beside each metal atom, relaxed, undid that and relaxed again, and kept any form that was over 0.04 eV lower with no O–O or metal–metal bond. A wider search can still find lower ones. A sputtered or ALD film isn't made so, and its structure may differ.", "known_errors": "An initial-state shift can have the wrong sign beside a defect: in our first 450 or so defects, r²SCAN's hole added 0.4 to 1.0 eV at a hydroxyl, and took 0.3 to 1.0 eV from a metal with trapped electrons, 0.2 ± 0.1 from a hydride's metal and 0.1 ± 0.2 from an O beside a vacancy. Beside a charged defect that was alone, with no free carriers, the shifts would be roughly 0.2 eV higher for each positive charge and lower for each negative one, which can be 100% of them, and that isn't added. The few drawn atoms leave the zero of the shifts with a hole unsure by about 0.04 eV, or 8% of a shift of 0.5 eV. In five defects' cells, a cutoff of 600 eV or four k-points moved r²SCAN's shifts by at most 0.01 eV, or 2% of their mean size. Between gases, such shifts were within about 5% of those of PySCF with all electrons, though each metal had only two or three gases. No larger cell was tried, and no second code has repeated a film.", "lab_check": "Against hydroxyls' measured O 1s shifts in eight crystalline hydroxides and oxyhydroxides, r²SCAN's were 14% (0.16 eV) off on average, mostly too small, which passes our bar of 25%. LAK's and HSE06's were 12% off. In amorphous InGaZnO₄, ZnGa₂O₄ and ZnAl₂O₄, seven separations of O 1s from a metal's line, less the same in that metal's own oxide, were 92% (0.23 eV) off in r²SCAN, which misses that bar, though the sources themselves scatter by 0.1 to 0.3 eV. The shifts of metal–metal bonds in GaSe and InSe had the right sign and were 33% too small, but are too few for a test. No shift at a vacancy or a hydride was checked.", "series": "XPS shifts: added H atoms in amorphous Ga–Zn oxide (Ga:Zn = 1:5)", "cell": {"name": "cell 2, site 83", "atoms_with_no_defect": "Ga12 Zn60 O78", "side_Å": 12.43, "film's_density_g/cm³": 5.27}, "charge": "−1", "hydrogen_is": "a hydroxyl", "atoms_within_4_Å_of_the_defect_or_described_below,_by_their_numbers_in_this_cell,_xyz_in_Å": "H 150: 0.00 0.00 0.00; O 117: -0.01 -0.77 0.61; O 106: -0.72 1.24 -1.53; Zn 58: -0.89 -2.33 -0.19; Zn 53: -1.68 -0.70 1.80; Zn 32: 1.54 -1.12 1.91; O 96: 2.33 0.89 -1.29; Zn 41: 0.93 2.06 -1.92; O 89: -1.40 2.35 1.24; Zn 25: -0.93 -0.13 -2.90; O 136: -2.09 -1.42 -1.72; O 83: 2.35 0.64 1.94; O 101: 0.80 -1.30 -2.72; Ga 3: 3.13 1.08 0.35; O 133: -3.31 -0.24 0.91; O 90: -1.55 -2.70 1.69; Ga 0: 2.40 -0.44 -2.60; O 93: -1.38 0.39 3.39; Zn 13: -3.16 1.78 0.67; Zn 64: -2.09 2.50 -1.91; Zn 50: -3.64 -0.50 -1.01; Zn 45: -0.47 3.78 0.31; Ga 9: -1.06 2.22 3.04", "about_this_form": ["A wider search in r²SCAN has since found a lower form at this site and charge.", "In r²SCAN this form's highest filled level lies over the conduction edge or within 0.3 eV of it, so in a larger cell the band may take its electrons.", "Its H is bonded as at charge +1, and metals nearby trap the two further electrons. Except in Ga-rich films with no In, such forms nearly always lie over their site's form at +1 in HSE06, even with the Fermi level at the conduction edge."], "atoms": [{"line": "O 1s of atom 117", "is": "a hydroxyl's O", "neighbours_(and_how_many_O_each_metal_has)": "Zn at 1.97 Å (4 O), Zn at 2.05 Å (4 O), Zn at 2.06 Å (4 O); H at 0.980 Å", "from_the_defect_Å": 0.98, "in_the_perfect_film": "Zn at 1.95 Å (4 O), Zn at 1.97 Å (4 O), Zn at 1.97 Å (4 O), Zn at 2.00 Å (4 O)", "moved_from_there_Å": 0.4, "initial-state_shift_in_r²SCAN_eV": 0.81, "of_which_the_change_from_the_perfect_film_eV": 1.07, "shift_with_the_hole_eV": {"r²SCAN": 1.52, "LAK": 1.62, "HSE06": 1.52}}, {"line": "Zn 2p of atom 25", "is": "a metal with a share of the trapped electrons", "neighbours": "O at 1.95, 2.09 and 2.10 Å; nearest metal Zn at 2.46 Å", "from_the_defect_Å": 3.05, "in_the_perfect_film": "O at 1.90, 1.98, 2.00 and 2.01 Å; nearest metal Zn at 3.05 Å", "moved_from_there_Å": 1.66, "s_electrons_gained_in_r²SCAN": 0.11, "initial-state_shift_in_r²SCAN_eV": -0.02, "of_which_the_change_from_the_perfect_film_eV": 0.82, "shift_with_the_hole_eV": {"r²SCAN": -0.86, "LAK": -0.9, "HSE06": -1.08}}], "other_atoms_within_4_Å": {"columns": "the atom (and its neighbours), its distance from the defect in Å, its initial-state shift in r²SCAN, and the change in that from the perfect film, in eV", "rows": ["O 106 (Zn3) 2.10 -0.80 0.26", "Zn 58 (4 O) 2.50 0.25 0.12", "Zn 53 (4 O) 2.57 0.02 0.22", "Zn 32 (4 O) 2.69 -0.34 0.21", "O 96 (Ga2Zn) 2.81 0.23 0.04", "Zn 41 (4 O) 2.96 -0.05 0.24", "O 89 (GaZn2) 3.00 -0.47 -0.02", "O 136 (GaZn3, was GaZn2) 3.06 0.09 0.59", "O 83 (GaZn2) 3.11 -0.55 0.03", "O 101 (GaZn2) 3.12 -0.31 -0.04", "Ga 3 (4 O) 3.33 -0.15 0.06", "O 133 (Zn4) 3.45 -0.38 -0.02", "O 90 (Zn4) 3.55 -0.03 0.18", "Ga 0 (4 O) 3.57 -0.17 0.07", "O 93 (GaZn3) 3.68 0.24 -0.14", "Zn 13 (4 O) 3.69 0.01 0.03", "Zn 64 (4 O) 3.78 -0.24 0.19", "Zn 50 (4 O) 3.81 -0.06 0.23", "Zn 45 (4 O) 3.82 -0.07 0.08", "Ga 9 (4 O) 3.91 -0.54 -0.11"]}, "initial-state_shifts_in_r²SCAN_of_the_cell's_77_O_other_than_a_hydroxyl's": {"mean_change_from_the_perfect_film_of_the_9_within_4_Å_eV": 0.1, "greatest_eV": {"here": 0.81, "at_the_same_sites_in_the_perfect_film": 0.72}, "number_over_+0.8_eV": {"here": 1, "at_the_same_sites_in_the_perfect_film": 0}}, "rough_addition_to_the_shifts_beside_the_defect_if_it_were_alone,_with_no_background_or_free_carriers,_as_a_point_charge_in_the_film's_calculated_static_permittivity_eV": -0.24, "mean_seconds_for_one_hole_on_16_vCPUs,_with_the_last_two_starting_from_r²SCAN's_orbitals": {"the start in PBEsol": 166, "r²SCAN": 188, "LAK": 202, "HSE06": 2048}, "run_times": ["r²SCAN ground state, with core levels and field gradients, in VASP, 2 runs (150 to 151 atoms): 507 to 541 s each on 16 vCPUs (AMD EPYC).", "single points with a core hole in r²SCAN, then LAK, then HSE06, in VASP, 2 runs (151 atoms): 2,373 to 2,839 s each on 16 vCPUs (AMD EPYC, Intel Xeon).", "LAK ground state, with core levels and field gradients, in VASP (151 atoms): 296 s on 16 vCPUs (AMD EPYC).", "HSE06 ground state, with core levels and field gradients, in VASP (151 atoms): 2,930 s on 16 vCPUs (AMD EPYC)."]}